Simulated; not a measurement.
{"formula": "Ca2ZnBiAs", "space_group": "P2_1/m", "property": "effective masses", "method": {"name": "r²SCAN+rVV10 without spin–orbit coupling or phonons, as the bare bands' conductivity masses, averaged over each edge's carriers at 300 K", "program": "The DFT code and BoltzTraP2 26.3.1", "known_error": "Without spin–orbit coupling, masses in compounds of Tl, Pb, Bi, Po or At can be far off, and in our tests on two lead chalcogenides were about four times the measured ones or more."}, "notes": ["A carrier's mass is the harmonic mean over directions.", "The distance to the next band is the least at one k-point, among the states within 0.1 eV of the edge.", "Spin–orbit coupling on its heavy atoms can change the masses markedly.", "Coordinates of k are in the reciprocal axes of the conventional cell.", "The remaining notes are on the crystal's structure and ground state.", "Without spin–orbit coupling, the gap in r²SCAN+rVV10 of a compound of Pb, Bi or Po can be far wider than the real one, as it is in PbTe and Bi₂Te₃.", "With spin–orbit coupling a gap in r²SCAN+rVV10 is usually too narrow, so it needn't be nearer the real one than the gap without."], "caution": "Some of these results are doubtful; see the notes after them.", "values": {"electron_mass_mₑ": 0.65, "electron_masses_by_direction_mₑ": {"along b": 0.44, "at 6° from the normal to the bc plane": 0.66, "at 6° from c": 1.3}, "electron_density_of_states_mass_mₑ": 2.0, "effective_density_of_conduction_states_at_300_K_per_cm3": 7.2e+19, "conduction_bottom_at": "near k = (0.28, 0.49, −0.12)", "distance_to_the_next_conduction_band_eV": 0.0, "hole_mass_mₑ": 0.14, "hole_masses_by_direction_mₑ": {"along b": 0.053, "at 7° from a": 0.58, "at 7° from the normal to the ab plane": 0.69}, "hole_density_of_states_mass_mₑ": 0.26, "effective_density_of_valence_states_at_300_K_per_cm3": 3.2e+18, "valence_top_at": "Γ", "distance_to_the_next_valence_band_eV": 0.63}, "structure": {"cell": {"a": 7.471, "b": 4.366, "c": 8.913, "beta": 105.8}, "sites": [["Ca", "2e", 0.1857, 0.25, 0.3964], ["Ca", "2e", 0.2244, 0.25, 0.9764], ["Zn", "2e", 0.511, 0.25, 0.7321], ["Bi", "2e", 0.7073, 0.25, 0.302], ["As", "2e", 0.8354, 0.25, 0.8213]], "relaxed_in": "r²SCAN+rVV10", "starting_structure": "a calculated one from the Alexandria database"}, "ground_state": {"method": "r²SCAN+rVV10", "program": "dft", "energy_above_hull_meV_per_atom": 63, "magnetic_order": "none"}, "notes_on_the_results": {"notes": ["Two bands meet at the conduction bottom, to within 5 meV.", "HSE06 puts the conduction bottom at Γ, so the electrons' masses may differ from these."]}, "run_times": {"this_property": ["r²SCAN+rVV10 single point with band energies, 6 runs (10 atoms, 80 k-points): from 10 s (bands at 63 k-points) to 22 s (bands at 320 k-points) on 16 vCPUs (AMD EPYC), summing to 86 s.", "r²SCAN+rVV10 single point with band energies (10 atoms, 80 k-points, bands at 1 k-point): 16 s on 4 vCPUs (AMD EPYC).", "BoltzTraP2, band interpolation and Boltzmann transport (10 atoms, 3 bands, 688 irreducible k-points): 24 s on 4 vCPUs (AMD EPYC).", "Together these used 26 vCPU-minutes."]}}